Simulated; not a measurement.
{"material": "amorphous In₆₀Zn₂₁Hf₁₉ oxide", "family": "amorphous oxide semiconductors", "design": {"base": "In", "second": "Zn", "second_percent": 21, "third": "Hf", "third_percent": 19, "fourth": null, "fourth_percent": 0}, "nominal_atomic_percent": {"Hf": 7.63, "In": 24.1, "O": 59.84, "Zn": 8.43}, "method": "The learned potential PET-MAD-S 1.6 cooled 6 melts of about 100 atoms (starting temperature 3300 to 4300 K) at 74 to 220 K/ps, with its pressure corrected to DFT's, to 45% of their starting temperature, and then to 300 K in a few ps. r²SCAN+rVV10 then relaxed each glass's atoms and volume at 0 K. Springs kept the hot anions from pairing. So fast a quench leaves more disorder than a real glass has, and the composition may really crystallise or unmix. VASP then calculated the cells in r²SCAN+rVV10 at one k-point, without spin. A cell counts as relaxed if no force is over 0.15 eV/Å. A learned potential proposes how the ions follow a strain or a field, and directions in which it slides are pinned. That can leave one cell's modulus a fifth too high. The moduli are Voigt's averages, an upper bound. Neighbours are counted within 1.32 times the cation's usual distance to its three nearest anions, and their means are over the cations. The mean bond length averages each kind of bond's median. The formation energy is from the elements' crystals and molecules, whose runs had their own cutoff and k-meshes, with no correction. The electrons' responses are plain r²SCAN's. ε∞ is from our DFT code, by perturbation theory on a 3×3×3 mesh, with the cells as VASP had relaxed them. The ions' part of κ is VASP's, with Born charges from a finite field at one k-point. The spectrum is VASP's, of independent electrons on a 3×3×3 mesh, with the empty bands raised by HSE06's shift. Tauc's line is fitted where α is 30,000 to 200,000 per cm, and no gap is given where it ends well below the cells' lowest transitions. The index is at 633 nm, from our DFT code's ε∞, with that spectrum's dispersion.", "check_against_measurements": {"summary": "Against measurements on dense films and bulk glasses of oxides and oxynitrides, this method's mean error, and its root-mean-square error in a change, were: density 1% low and 5% (45 cases); Young's modulus 18% low and 21% (29 cases); index 1% high and 3% (34 cases); dielectric constant κ 3% low and 37% (76 cases); Tauc gap 13% low and 23% (31 cases, and 1 with no value). Over amorphous materials of all sorts, they were 1% high and 2% for 50 bond lengths, and 1% high and 13% for 53 coordination numbers. No formation energy or thermal conductivity was compared. Those cases had ε∞ from VASP's finite field at one k-point, so the index and κ with our DFT code's ε∞ haven't been compared with measurements.", "properties": {"density": {"bar": "met", "least_change_taken_as_resolved": "12%"}, "Young's modulus": {"bar": "missed, with an error in a change of 21% (23% among films), against a bar of 11% and 64% for predicting no change", "least_change_taken_as_resolved": "26%"}, "refractive index": {"bar": "missed, with an error in a change of 4.1% among films, against a bar of 3.5% and 19% for predicting no change", "least_change_taken_as_resolved": "7%"}, "dielectric constant κ": {"bar": "missed, with an error in a change of 37% (45% among films), against a bar of 15% and 90% for predicting no change", "least_change_taken_as_resolved": "57%"}, "mean bond length": {"bar": "missed, with an error in a change of 2.7% among films, against a bar of 2% and 22% for predicting no change", "least_change_taken_as_resolved": "4%"}, "mean coordination number": {"bar": "missed, with an error in a change of 13% (15% among films), against a bar of 10% and 69% for predicting no change", "least_change_taken_as_resolved": "17%"}}}, "density_g_per_cm3": {"mean": 7.263, "standard_error": 0.042, "cells": 6}, "youngs_modulus_gpa": {"mean": 105.346, "standard_error": 2.79, "cells": 6}, "refractive_index": {"mean": 2.141, "standard_error": 0.007, "cells": 4}, "static_dielectric_constant": {"mean": 16.12, "standard_error": 0.558, "cells": 4}, "mean_coordination": {"mean": 5.475, "standard_error": 0.035, "cells": 6}, "mean_bond_length_angstrom": {"mean": 2.123, "standard_error": 0.003, "cells": 6}, "formation_energy_ev_per_atom": {"mean": -2.172, "standard_error": 0.01, "cells": 6}, "reuss_lower_bound_on_youngs_modulus_gpa": 94.15, "neighbours": {"Hf": {"O": {"number": 6.152, "median_distance_angstrom": 2.109}}, "In": {"O": {"number": 5.646, "median_distance_angstrom": 2.163}}, "O": {"Hf": {"number": 0.791, "median_distance_angstrom": 2.109}, "In": {"number": 2.271, "median_distance_angstrom": 2.163}, "Zn": {"number": 0.609, "median_distance_angstrom": 1.993}}, "Zn": {"O": {"number": 4.36, "median_distance_angstrom": 1.993}}}, "notes_on_the_results": {"remarks": ["1 of the 6 melts showed Bragg peaks at first, and ended amorphous only when cooled again, faster.", "HSE06's highest filled and lowest empty levels at Γ, which may be a defect's, lie 2.61, 2.59, 2.49, 2.60 eV apart in the cells. It puts the six levels on each side of the gap 1.12 eV further apart, on average, than r²SCAN does.", "No Tauc gap is given, since the fitted line ends below the cells' lowest transitions.", "The cells' own indices are 2.130, 2.162, 2.140, 2.132, and those cells' mean density is 7.256 g/cm³."]}, "run_times": ["r²SCAN response to a field in our DFT code, 4 runs (99 to 100 atoms): 31 to 35 s each on one H100."]}